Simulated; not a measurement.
{"formula": "C4H4Li2O6", "space_group": "Cc", "property": "Raman spectrum", "method": {"name": "harmonic modes at Γ, from force constants by displacements in r²SCAN+rVV10, and Born charges and Raman tensors by perturbation theory in r²SCAN, with Placzek's formula for a powder's areas at 532 nm and 300 K, off resonance", "program": "The DFT code, with our own scripts for the modes, their symmetries and their areas", "known_error": "In our tests on 40 insulators, half of 110 measured Raman lines were met within 1.4%, and nine in ten within 7%; the line of largest area was the one that is measured strongest in 8 of 10 crystals (whose spectra we took from memory), and no efficiency was set against a measured one."}, "notes": ["Strongest means of largest area. Widths aren't calculated, and a narrow line may stand taller.", "Only a few kinds of bond are examined in naming a mode's motion, so it may also stretch others.", "Stability away from Γ wasn't calculated.", "The remaining notes are on the crystal's structure and ground state.", "The gap in r²SCAN+rVV10 is typically 20 to 30% too narrow, by our tests."], "structure": {"cell": {"a": 9.644, "b": 5.346, "c": 11.136, "beta": 93.75}, "sites": [["Li", "4a", 0, 0.0352, 0], ["Li", "4a", 0.2178, 0.4008, 0.1416], ["H", "4a", 0.1855, 0.084, 0.7068], ["H", "4a", 0.2454, 0.278, 0.4254], ["H", "4a", 0.3162, 0.1074, 0.9201], ["H", "4a", 0.4119, 0.1742, 0.724], ["C", "4a", 0.0331, 0.4762, 0.4408], ["C", "4a", 0.379, 0.0145, 0.2484], ["C", "4a", 0.3874, 0.0341, 0.3875], ["C", "4a", 0.4773, 0.2034, 0.1978], ["O", "4a", 0.0771, 0.2564, 0.4284], ["O", "4a", 0.1003, 0.3506, 0.9946], ["O", "4a", 0.1056, 0.341, 0.7152], ["O", "4a", 0.2436, 0.0694, 0.2016], ["O", "4a", 0.3484, 0.2757, 0.4234], ["O", "4a", 0.4257, 0.392, 0.1439]], "relaxed_in": "r²SCAN+rVV10", "starting_structure": "a measured one from the Crystallography Open Database"}, "values": {"lines_allowed_by_symmetry": 93, "strongest_line_cm-1": 3016, "strongest_line_percent_of_area": 14, "strongest_line_efficiency_1e-9_per_cm_per_sr": 43, "total_efficiency_1e-9_per_cm_per_sr": 310, "lines": [{"frequency_cm-1": 53, "symmetry": "A′", "area_percent_of_strongest": 14, "kinetic_energy_and_motion": "O 68%, C 21%; turns C₄H₄O₆ groups"}, {"frequency_cm-1": 61, "symmetry": "A″", "area_percent_of_strongest": 1, "kinetic_energy_and_motion": "O 70%, C 20%; turns C₄H₄O₆ groups"}, {"frequency_cm-1": 78, "symmetry": "A″", "area_percent_of_strongest": 1, "kinetic_energy_and_motion": "O 65%, C 28%; shifts C₄H₄O₆ groups"}, {"frequency_cm-1": 92, "symmetry": "A′", "area_percent_of_strongest": 5, "kinetic_energy_and_motion": "O 62%, C 30%; shifts C₄H₄O₆ groups"}, {"frequency_cm-1": 97, "symmetry": "A′", "area_percent_of_strongest": 9, "kinetic_energy_and_motion": "O 80%; turns C₄H₄O₆ groups"}, {"frequency_cm-1": 99, "symmetry": "A″", "area_percent_of_strongest": 2, "kinetic_energy_and_motion": "O 70%, C 20%; turns C₄H₄O₆ groups"}, {"frequency_cm-1": 132, "symmetry": "A″", "area_percent_of_strongest": 6, "kinetic_energy_and_motion": "O 70%, C 20%"}, {"frequency_cm-1": 146, "symmetry": "A′", "area_percent_of_strongest": 26, "kinetic_energy_and_motion": "O 89%; bends C₄H₄O₆ groups"}, {"frequency_cm-1": 147, "symmetry": "A″", "area_percent_of_strongest": 4, "kinetic_energy_and_motion": "O 71%, C 16%; bends C₄H₄O₆ groups"}, {"frequency_cm-1": 178, "symmetry": "A″", "area_percent_of_strongest": 12, "kinetic_energy_and_motion": "O 82%; bends C₄H₄O₆ groups"}, {"frequency_cm-1": 185, "symmetry": "A′", "area_percent_of_strongest": 6, "kinetic_energy_and_motion": "O 69%, Li 15%; bends C₄H₄O₆ groups"}, {"frequency_cm-1": 202, "symmetry": "A″", "area_percent_of_strongest": "<1", "kinetic_energy_and_motion": "O 85%; bends C₄H₄O₆ groups"}, {"frequency_cm-1": 207, "symmetry": "A′", "area_percent_of_strongest": 3, "kinetic_energy_and_motion": "O 75%; bends C₄H₄O₆ groups"}, {"frequency_cm-1": 232, "symmetry": "A′", "area_percent_of_strongest": 6, "kinetic_energy_and_motion": "O 85%; bends C₄H₄O₆ groups"}, {"frequency_cm-1": 233, "symmetry": "A″", "area_percent_of_strongest": 2, "kinetic_energy_and_motion": "O 80%; bends C₄H₄O₆ groups"}, {"frequency_cm-1": 234, "symmetry": "A″", "area_percent_of_strongest": 3, "kinetic_energy_and_motion": "O 70%, Li 16%; bends C₄H₄O₆ groups"}, {"frequency_cm-1": 235, "symmetry": "A′", "area_percent_of_strongest": 5, "kinetic_energy_and_motion": "O 79%; bends C₄H₄O₆ groups"}, {"frequency_cm-1": 250, "symmetry": "A″", "area_percent_of_strongest": 3, "kinetic_energy_and_motion": "O 84%"}, {"frequency_cm-1": 263, "symmetry": "A′", "area_percent_of_strongest": 7, "kinetic_energy_and_motion": "O 83%; bends C₄H₄O₆ groups"}, {"frequency_cm-1": 302, "symmetry": "A′", "area_percent_of_strongest": 5, "kinetic_energy_and_motion": "O 69%, Li 23%; bends C₄H₄O₆ groups"}, {"frequency_cm-1": 305, "symmetry": "A″", "area_percent_of_strongest": 2, "kinetic_energy_and_motion": "O 72%; bends C₄H₄O₆ groups"}, {"frequency_cm-1": 341, "symmetry": "A″", "area_percent_of_strongest": "<1", "kinetic_energy_and_motion": "Li 54%, O 37%"}, {"frequency_cm-1": 346, "symmetry": "A′", "area_percent_of_strongest": 1, "kinetic_energy_and_motion": "O 48%, Li 41%"}, {"frequency_cm-1": 357, "symmetry": "A″", "area_percent_of_strongest": "<1", "kinetic_energy_and_motion": "O 46%, Li 40%; bends C₄H₄O₆ groups"}, {"frequency_cm-1": 358, "symmetry": "A′", "area_percent_of_strongest": 2, "kinetic_energy_and_motion": "Li 54%, O 34%"}, {"frequency_cm-1": 389, "symmetry": "A′", "area_percent_of_strongest": 1, "kinetic_energy_and_motion": "Li 61%, O 30%"}, {"frequency_cm-1": 405, "symmetry": "A′", "area_percent_of_strongest": "<1", "kinetic_energy_and_motion": "Li 49%, O 31%, C 15%"}, {"frequency_cm-1": 405, "symmetry": "A″", "area_percent_of_strongest": "<1", "kinetic_energy_and_motion": "Li 57%, O 32%"}, {"frequency_cm-1": 419, "symmetry": "A′", "area_percent_of_strongest": 2, "kinetic_energy_and_motion": "Li 61%, O 26%"}, {"frequency_cm-1": 419, "symmetry": "A″", "area_percent_of_strongest": 2, "kinetic_energy_and_motion": "Li 63%, O 27%"}, {"frequency_cm-1": 433, "symmetry": "A″", "area_percent_of_strongest": "<1", "kinetic_energy_and_motion": "Li 55%, O 34%"}, {"frequency_cm-1": 472, "symmetry": "A″", "area_percent_of_strongest": 2, "kinetic_energy_and_motion": "Li 53%, O 32%"}, {"frequency_cm-1": 473, "symmetry": "A′", "area_percent_of_strongest": 4, "kinetic_energy_and_motion": "O 48%, C 25%, Li 24%; bends C₄H₄O₆ groups"}, {"frequency_cm-1": 490, "symmetry": "A′", "area_percent_of_strongest": 2, "kinetic_energy_and_motion": "Li 48%, O 44%"}, {"frequency_cm-1": 495, "symmetry": "A″", "area_percent_of_strongest": 3, "kinetic_energy_and_motion": "O 53%, Li 24%, C 20%; bends C₄H₄O₆ groups"}, {"frequency_cm-1": 509, "symmetry": "A′", "area_percent_of_strongest": 5, "kinetic_energy_and_motion": "Li 58%, O 30%"}, {"frequency_cm-1": 524, "symmetry": "A″", "area_percent_of_strongest": "<1", "kinetic_energy_and_motion": "Li 54%, O 32%"}, {"frequency_cm-1": 544, "symmetry": "A′", "area_percent_of_strongest": 1, "kinetic_energy_and_motion": "Li 67%, O 22%"}, {"frequency_cm-1": 545, "symmetry": "A″", "area_percent_of_strongest": 1, "kinetic_energy_and_motion": "Li 63%, O 22%"}, {"frequency_cm-1": 575, "symmetry": "A′", "area_percent_of_strongest": 11, "kinetic_energy_and_motion": "O 70%; bends C₄H₄O₆ groups"}, {"frequency_cm-1": 578, "symmetry": "A″", "area_percent_of_strongest": 9, "kinetic_energy_and_motion": "O 69%, C 16%; bends C₄H₄O₆ groups"}, {"frequency_cm-1": 592, "symmetry": "A′", "area_percent_of_strongest": 3, "kinetic_energy_and_motion": "O 60%, C 29%; bends C₄H₄O₆ groups"}, {"frequency_cm-1": 598, "symmetry": "A″", "area_percent_of_strongest": 3, "kinetic_energy_and_motion": "O 54%, C 24%, Li 16%; bends C₄H₄O₆ groups"}, {"frequency_cm-1": 654, "symmetry": "A″", "area_percent_of_strongest": "<1", "kinetic_energy_and_motion": "C 62%, O 28%; bends C₄H₄O₆ groups"}, {"frequency_cm-1": 659, "symmetry": "A′", "area_percent_of_strongest": 18, "kinetic_energy_and_motion": "C 62%, O 28%; bends C₄H₄O₆ groups"}, {"frequency_cm-1": 704, "symmetry": "A′", "area_percent_of_strongest": 6, "kinetic_energy_and_motion": "O 44%, C 40%; bends C₄H₄O₆ groups"}, {"frequency_cm-1": 706, "symmetry": "A″", "area_percent_of_strongest": 2, "kinetic_energy_and_motion": "O 45%, C 41%; bends C₄H₄O₆ groups"}, {"frequency_cm-1": 774, "symmetry": "A″", "area_percent_of_strongest": "<1", "kinetic_energy_and_motion": "O 46%, C 43%; bends C₄H₄O₆ groups"}, {"frequency_cm-1": 779, "symmetry": "A′", "area_percent_of_strongest": 16, "kinetic_energy_and_motion": "O 43%, C 42%; bends C₄H₄O₆ groups"}, {"frequency_cm-1": 799, "symmetry": "A′", "area_percent_of_strongest": 3, "kinetic_energy_and_motion": "H 79%; bends C₄H₄O₆ groups"}, {"frequency_cm-1": 812, "symmetry": "A″", "area_percent_of_strongest": "<1", "kinetic_energy_and_motion": "H 84%; bends C₄H₄O₆ groups"}, {"frequency_cm-1": 840, "symmetry": "A′", "area_percent_of_strongest": 1, "kinetic_energy_and_motion": "H 89%; bends C₄H₄O₆ groups"}, {"frequency_cm-1": 850, "symmetry": "A″", "area_percent_of_strongest": "<1", "kinetic_energy_and_motion": "H 87%; bends C₄H₄O₆ groups"}, {"frequency_cm-1": 863, "symmetry": "A′", "area_percent_of_strongest": 3, "kinetic_energy_and_motion": "C 56%, O 35%; bends C₄H₄O₆ groups"}, {"frequency_cm-1": 871, "symmetry": "A″", "area_percent_of_strongest": 2, "kinetic_energy_and_motion": "C 56%, O 34%; bends C₄H₄O₆ groups"}, {"frequency_cm-1": 896, "symmetry": "A′", "area_percent_of_strongest": 23, "kinetic_energy_and_motion": "C 55%, O 28%, H 17%"}, {"frequency_cm-1": 897, "symmetry": "A″", "area_percent_of_strongest": 1, "kinetic_energy_and_motion": "C 54%, O 29%, H 16%"}, {"frequency_cm-1": 976, "symmetry": "A′", "area_percent_of_strongest": 4, "kinetic_energy_and_motion": "C 53%, O 36%; stretches C–C"}, {"frequency_cm-1": 978, "symmetry": "A″", "area_percent_of_strongest": 2, "kinetic_energy_and_motion": "C 53%, O 35%; stretches C–C"}, {"frequency_cm-1": 1015, "symmetry": "A′", "area_percent_of_strongest": 10, "kinetic_energy_and_motion": "C 60%, O 20%, H 20%; stretches C–C antisymmetrically"}, {"frequency_cm-1": 1016, "symmetry": "A″", "area_percent_of_strongest": "<1", "kinetic_energy_and_motion": "C 61%, H 19%, O 19%; stretches C–C antisymmetrically"}, {"frequency_cm-1": 1101, "symmetry": "A′", "area_percent_of_strongest": 11, "kinetic_energy_and_motion": "C 66%, O 27%; stretches C–O"}, {"frequency_cm-1": 1102, "symmetry": "A″", "area_percent_of_strongest": 5, "kinetic_energy_and_motion": "C 65%, O 28%; stretches C–O"}, {"frequency_cm-1": 1109, "symmetry": "A′", "area_percent_of_strongest": 2, "kinetic_energy_and_motion": "C 57%, O 35%; stretches C–O"}, {"frequency_cm-1": 1112, "symmetry": "A″", "area_percent_of_strongest": 1, "kinetic_energy_and_motion": "C 55%, O 35%; stretches C–O"}, {"frequency_cm-1": 1226, "symmetry": "A′", "area_percent_of_strongest": 14, "kinetic_energy_and_motion": "H 70%, C 26%; bends C₄H₄O₆ groups"}, {"frequency_cm-1": 1226, "symmetry": "A″", "area_percent_of_strongest": 5, "kinetic_energy_and_motion": "H 70%, C 27%; bends C₄H₄O₆ groups"}, {"frequency_cm-1": 1280, "symmetry": "A″", "area_percent_of_strongest": 5, "kinetic_energy_and_motion": "H 76%, C 19%; bends C₄H₄O₆ groups"}, {"frequency_cm-1": 1280, "symmetry": "A′", "area_percent_of_strongest": 6, "kinetic_energy_and_motion": "H 76%, C 19%; bends C₄H₄O₆ groups"}, {"frequency_cm-1": 1315, "symmetry": "A′", "area_percent_of_strongest": 8, "kinetic_energy_and_motion": "H 76%; bends C₄H₄O₆ groups"}, {"frequency_cm-1": 1318, "symmetry": "A″", "area_percent_of_strongest": 2, "kinetic_energy_and_motion": "H 76%; bends C₄H₄O₆ groups"}, {"frequency_cm-1": 1339, "symmetry": "A″", "area_percent_of_strongest": 2, "kinetic_energy_and_motion": "H 81%, C 15%; bends C₄H₄O₆ groups"}, {"frequency_cm-1": 1342, "symmetry": "A′", "area_percent_of_strongest": 6, "kinetic_energy_and_motion": "H 81%, C 15%; bends C₄H₄O₆ groups"}, {"frequency_cm-1": 1414, "symmetry": "A′", "area_percent_of_strongest": 4, "kinetic_energy_and_motion": "C 57%, O 31%; stretches C–O symmetrically"}, {"frequency_cm-1": 1430, "symmetry": "A″", "area_percent_of_strongest": 3, "kinetic_energy_and_motion": "C 57%, O 31%; stretches C–O symmetrically"}, {"frequency_cm-1": 1446, "symmetry": "A″", "area_percent_of_strongest": 7, "kinetic_energy_and_motion": "C 53%, O 28%, H 18%; stretches C–O symmetrically"}, {"frequency_cm-1": 1449, "symmetry": "A′", "area_percent_of_strongest": 31, "kinetic_energy_and_motion": "C 54%, O 29%, H 17%; stretches C–O symmetrically"}, {"frequency_cm-1": 1502, "symmetry": "A′", "area_percent_of_strongest": 3, "kinetic_energy_and_motion": "H 73%, C 18%; bends C₄H₄O₆ groups"}, {"frequency_cm-1": 1502, "symmetry": "A″", "area_percent_of_strongest": "<1", "kinetic_energy_and_motion": "H 72%, C 19%; bends C₄H₄O₆ groups"}, {"frequency_cm-1": 1520, "symmetry": "A′", "area_percent_of_strongest": 1, "kinetic_energy_and_motion": "H 71%, C 20%; bends C₄H₄O₆ groups"}, {"frequency_cm-1": 1521, "symmetry": "A″", "area_percent_of_strongest": "<1", "kinetic_energy_and_motion": "H 71%, C 20%; bends C₄H₄O₆ groups"}, {"frequency_cm-1": 1591, "symmetry": "A′", "area_percent_of_strongest": 4, "kinetic_energy_and_motion": "C 69%, O 26%; stretches C–O antisymmetrically"}, {"frequency_cm-1": 1601, "symmetry": "A″", "area_percent_of_strongest": 4, "kinetic_energy_and_motion": "C 69%, O 26%; stretches C–O antisymmetrically"}, {"frequency_cm-1": 1612, "symmetry": "A″", "area_percent_of_strongest": "<1", "kinetic_energy_and_motion": "C 70%, O 26%; stretches C–O antisymmetrically"}, {"frequency_cm-1": 1612, "symmetry": "A′", "area_percent_of_strongest": 2, "kinetic_energy_and_motion": "C 70%, O 25%; stretches C–O antisymmetrically"}, {"frequency_cm-1": 2996, "symmetry": "A′", "area_percent_of_strongest": 40, "kinetic_energy_and_motion": "H 92%; stretches C–H"}, {"frequency_cm-1": 2996, "symmetry": "A″", "area_percent_of_strongest": 20, "kinetic_energy_and_motion": "H 92%; stretches C–H"}, {"frequency_cm-1": 3016, "symmetry": "A″", "area_percent_of_strongest": 33, "kinetic_energy_and_motion": "H 93%; stretches C–H"}, {"frequency_cm-1": 3016, "symmetry": "A′", "area_percent_of_strongest": 100, "kinetic_energy_and_motion": "H 93%; stretches C–H"}, {"frequency_cm-1": 3046, "symmetry": "A′", "area_percent_of_strongest": 29, "kinetic_energy_and_motion": "H 93%; stretches O–H"}, {"frequency_cm-1": 3046, "symmetry": "A″", "area_percent_of_strongest": 29, "kinetic_energy_and_motion": "H 93%; stretches O–H"}, {"frequency_cm-1": 3101, "symmetry": "A″", "area_percent_of_strongest": 34, "kinetic_energy_and_motion": "H 93%; stretches O–H"}, {"frequency_cm-1": 3101, "symmetry": "A′", "area_percent_of_strongest": 40, "kinetic_energy_and_motion": "H 93%; stretches O–H"}], "optical_modes_by_where_symmetry_allows_them": {"Raman and infrared": "46A′ + 47A″"}, "mean_electronic_permittivity": 2.43}, "ground_state": {"method": "r²SCAN+rVV10", "program": "dft", "energy_above_hull_meV_per_atom": 128, "magnetic_order": "none"}, "notes_on_the_results": {"notes": ["A spectrum might not resolve the strongest and the line at 3016.1 cm⁻¹. As one line, they would have an efficiency of 56.6 × 10⁻⁹ per cm and steradian, but only vibrations that symmetry makes equal count as one line here.", "In the vibration at 3016 cm⁻¹, with the largest move of an atom taken as 0.1 Å, the first-order changes of length include 0.00 to +0.04 Å for O–H (1.00 Å long) and +0.02 to +0.11 Å for C–H (1.10 Å long).", "For the three strongest lines, the sites with at least 15% of the kinetic energy are: H4 (76%) in the A′ line at 3016 cm⁻¹; H3 (88%) in the A′ line at 2996 cm⁻¹; H2 (92%) in the A′ line at 3101 cm⁻¹. An element's sites are numbered in the structure's order.", "Polar modes are given at their transverse frequencies, with only the Raman area that is scattered within about 15 cm⁻¹ of those. Their longitudinal and oblique waves scatter at other frequencies, up to 3180 cm⁻¹, and are left out of the lines, the total and the shares."]}, "run_times": {"this_property": ["r²SCAN+rVV10 finite-difference Γ-point phonons with their ground state (32 atoms, 30 k-points): 4.4 min on 16 vCPUs (AMD EPYC).", "r²SCAN DFPT permittivity and Born charges with their ground state (32 atoms, 30 k-points, further k-points of its own for the field's response): 12 s on 16 vCPUs (AMD EPYC).", "r²SCAN DFPT Raman tensors and χ⁽²⁾ with their ground state (32 atoms, 18 k-points, 32-point k-mesh for the density and further k-points of its own for the field's response): 32 s on 16 vCPUs (AMD EPYC).", "Together these used 82 vCPU-minutes."]}}